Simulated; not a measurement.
{"formula": "CsMgScSe3", "space_group": "P2_1/m", "property": "Bader charges", "method": {"name": "r²SCAN+rVV10, with Bader's analysis of the density", "program": "our DFT code", "known_error": "In our tests on over 100 crystals, our DFT code's and VASP's mean charges of an element differed by 0.01 e in the median, and by about 0.3 e at most, in perchlorates, where our DFT code's match a calculation with all the electrons."}, "notes": ["Sites are numbered by element in the order of the structure's list, and are given only where an element's atoms differ by 0.05 e or more.", "A Bader charge is not an oxidation state: in a salt it's usually smaller, and in an alloy it also counts how the atoms share the space.", "Our own script averages the atoms' charges, and gives any maximum of the density on a bond between two like atoms of a non-metal or metalloid to those atoms.", "The remaining notes are on the crystal's structure and ground state.", "The gap in r²SCAN+rVV10 is typically 20 to 30% too narrow, by our tests."], "structure": {"cell": {"a": 9.248, "b": 4.095, "c": 10.254, "beta": 112.41}, "sites": [["Cs", "2e", 0.2301, 0.25, 0.251], ["Mg", "2e", 0.0862, 0.25, 0.6175], ["Sc", "2e", 0.6667, 0.25, 0.1241], ["Se", "2e", 0.1305, 0.25, 0.8731], ["Se", "2e", 0.5162, 0.25, 0.8507], ["Se", "2e", 0.7908, 0.25, 0.4442]], "relaxed_in": "r²SCAN+rVV10", "starting_structure": "a calculated one from the Open Quantum Materials Database"}, "values": {"mean_charges_e": {"Cs": 0.81, "Mg": 1.63, "Sc": 1.81, "Se": -1.42}, "charges_of_unlike_sites_e": {"Se1": -1.41, "Se2": -1.24, "Se3": -1.6}, "mean_basin_volumes_Å3": {"Cs": 37.9, "Mg": 6.2, "Sc": 11.2, "Se": 39.6}}, "ground_state": {"method": "r²SCAN+rVV10", "program": "our DFT code", "energy_above_hull_meV_per_atom": 40, "magnetic_order": "none"}, "notes_on_the_results": {"notes": ["The basins leave out 3% of the cell, where the density is under 0.001 electrons per bohr³."]}, "run_times": {"this_property": ["Our DFT code, r²SCAN+rVV10 single point with Bader charges (12 atoms, 120 k-points): 14 s on 16 vCPUs (AMD EPYC)."]}}